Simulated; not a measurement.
{"formula": "TiRhSn", "space_group": "Cm", "property": "piezoelectric response", "method": {"name": "r²SCAN, from the Berry phases and stresses of strained cells, the Born charges and the vibrations at Γ, at 0 K", "program": "dft", "known_error": "In our tests of r²SCAN on three crystals like wurtzite, d₃₃ was 2 to 20% from the measured one, and a soft crystal's coefficients, or those whose electrons' and atoms' parts largely cancel, can be much further off."}, "notes": ["The coefficients are the independent ones of one domain, in Voigt's notation, with x along a and y in the plane of a and b. e is for a held strain, and d for a free crystal. Both change sign in the inverted crystal.", "The values leave out spin–orbit coupling.", "The remaining notes are on the crystal's structure and ground state.", "In an intermetallic compound, boride, carbide or silicide of a transition metal, the gap in r²SCAN can be too wide as well as too narrow."], "caution": "The crystal's structure or ground state is in some doubt; see the notes after the results.", "values": {"largest_longitudinal_e_C_per_m2": 1.59, "largest_longitudinal_d_pC_per_N": 11.5, "largest_shear_d_pC_per_N": 22.1, "size_of_hydrostatic_d_pC_per_N": 3.4, "largest_longitudinal_g_mV_m_per_N": 34.6, "largest_thickness_coupling_k2_percent": 3.3, "largest_shear_thickness_coupling_k2_percent": 5.2, "largest_clamped_film_e31f_C_per_m2": 1.67, "largest_harvesting_figure_GPa": 8.3, "e_C_per_m2": {"e11": -0.38, "e12": 1.44, "e13": 0.41, "e15": 0.38, "e24": 0.57, "e26": 1.05, "e31": 0.44, "e32": 0.8, "e33": -0.31, "e35": -0.17}, "d_pC_per_N": {"d11": -6.6, "d12": 7.5, "d13": 1.9, "d15": 9.6, "d24": 9.8, "d26": 19.8, "d31": 2.6, "d32": 3.6, "d33": -4.2, "d35": -4.1}, "elastic_constants_GPa": {"C11": 248, "C12": 103, "C13": 105, "C22": 254, "C23": 83.3, "C33": 199, "C44": 60.4, "C55": 54.1, "C66": 53.3, "C15": 30.2, "C25": 5.7, "C35": 10.6, "C46": -1.1}}, "structure": {"cell": {"a": 7.623, "b": 4.558, "c": 7.379, "beta": 120.02}, "sites": [["Ti", "2a", 0, 0, 0], ["Ti", "2a", 0.0903, 0, 0.5103], ["Rh", "2a", 0.2863, 0, 0.9127], ["Rh", "2a", 0.3385, 0, 0.3526], ["Sn", "2a", 0.5549, 0, 0.7695], ["Sn", "2a", 0.6439, 0, 0.2819]], "relaxed_in": "r²SCAN", "starting_structure": "a calculated one from the Alexandria database"}, "ground_state": {"method": "r²SCAN", "program": "dft", "energy_above_hull_meV_per_atom": 9, "magnetic_order": "none"}, "notes_on_the_results": {"notes": ["The longitudinal e is largest in size along (x, y, z) = (0.50, 0.81, 0.31), at +1.59 C/m². Of that, −0.02 comes from the electrons with the atoms held, and +1.61 from the atoms' shifts.", "A plate's most nearly longitudinal thickness vibration has a coupling k² of up to 3.3%, with the plate's normal along (x, y, z) = (0.50, 0.80, 0.33). Along it, the static permittivity with the cell held is 35.1, and the stiffness against stretching is 237 GPa. A shear thickness vibration's k² is up to 5.2%, with the normal along (x, y, z) = (−0.07, 0.98, 0.19). Its motion is along (x, y, z) = (1.00, 0.06, −0.07), with an e of 0.95 C/m² in size and a stiffness at zero field of 53.2 GPa. The static permittivity along that normal is 34.5.", "In a film that its substrate holds in the plane, the transverse coefficient e₃₁,f, which is the charge on its faces for a stretch in the plane, is up to 1.67 C/m² in size, with the film's normal along (x, y, z) = (0.99, 0.00, 0.15). With that normal, e₃₁,f is +1.67 C/m² for a stretch along (x, y, z) = (0.00, 1.00, 0.00), against +0.31 for one across that. Of the +1.67, −0.10 comes from the electrons with the atoms held, and +1.77 from the atoms' shifts. The harvesting figure e₃₁,f²/ε is up to 8.3 GPa, with the normal along (x, y, z) = (0.98, 0.00, 0.18), where the film's relative permittivity is 38.0.", "In size, the largest longitudinal d is 11.5 pC/N, along (x, y, z) = (0.49, 0.82, 0.29). The largest voltage coefficient g of a plate with electrodes on its faces, which is d over the free crystal's permittivity, both along its normal, is 34.6 mV m/N, along (x, y, z) = (0.48, 0.82, 0.30). The largest shear coefficient of any cut is 22.1 pC/N in size, with the field along b, and the shear in a plane that contains the field. The hydrostatic coefficient, which is the polarisation that an equal pressure on all sides gives, is 3.4 pC/N in size.", "The remaining notes are on the crystal's structure and ground state.", "Learned potentials relaxed some other structures of this formula and put them higher, and DFT didn't calculate them, so one may still be lower."]}, "run_times": {"this_property": ["r²SCAN DFPT Γ-point phonons, permittivity and Born charges with their ground state (6 atoms, 375 k-points, further k-points of its own for the field's response): 78 s on 16 vCPUs (AMD EPYC).", "r²SCAN single point with Berry-phase polarisation, 9 runs (6 atoms, 10×10×10 k-mesh): 13 to 37 s each on 16 vCPUs, summing to 3.1 min.", "Together these used 71 vCPU-minutes."]}}